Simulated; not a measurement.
{"formula": "Ag7Hf6F31", "space_group": "R-3", "property": "band gap", "method": {"name": "HSE06, without phonons or spin–orbit coupling, but for the values that name the coupling", "program": "dft", "known_error": "In our tests on ten ionic halides to which it gave 4 to 6 eV, HSE06 was 1.1 to 2.6 eV narrower than the measured band gap."}, "notes": ["The change that spin–orbit coupling makes to the gap is from HSE06 made self-consistent with it.", "Coordinates of k are in the reciprocal axes of the conventional cell."], "values": {"band_gap_eV": 4.83, "gap_type": "indirect, but nearly direct", "valence_top_at": "zone-boundary point k = (0.5, 0, 0.5)", "conduction_bottom_at": "Γ", "least_direct_gap_eV": 4.85, "least_direct_gap_at": "Γ", "band_gap_with_spin_orbit_eV": 4.73, "gap_type_with_spin_orbit": "direct, or nearly so", "least_direct_gap_with_spin_orbit_eV": 4.73}, "structure": {"cell": {"a": 13.888, "c": 9.76}, "sites": [["Ag", "3a", 0, 0, 0], ["Ag", "18f", 0.0299, 0.4462, 0.656], ["Hf", "18f", 0.0545, 0.8664, 0.3303], ["F", "3b", 0, 0, 0.5], ["F", "18f", 0.0229, 0.448, 0.9266], ["F", "18f", 0.0364, 0.9113, 0.7151], ["F", "18f", 0.0417, 0.4289, 0.4022], ["F", "18f", 0.0475, 0.2099, 0.4976], ["F", "18f", 0.0547, 0.876, 0.1197]], "relaxed_in": "r²SCAN", "starting_structure": "a calculated one from the Materials Cloud three-dimensional crystals database, as copied in the data set Massive Atomic Diversity"}, "ground_state": {"method": "r²SCAN", "program": "dft", "energy_above_hull_meV_per_atom": 0, "band_gap_eV": 3.24, "band_gap_with_spin_orbit_eV": 3.15, "magnetic_order": "none"}, "run_times": {"this_property": ["HSE06 single point with band energies (44 atoms, 3×3×3 k-mesh, bands at 3 k-points): 75 s on 32 vCPUs (AMD EPYC).", "HSE06 single point (44 atoms, 2×2×2 k-mesh): 22 s on 16 vCPUs (AMD EPYC).", "HSE06+SOC single point (44 atoms, 2×2×2 k-mesh): 2.4 min on 32 vCPUs (AMD EPYC).", "Together these used 2.0 vCPU-hours."]}}